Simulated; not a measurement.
{"material": "amorphous SiO₂/largely crystalline HfO₂ with an oxide layer of 75% Ba and 25% Tb", "family": "dipole layers between amorphous silica and largely crystalline hafnia", "design": {"dopant": "Tb", "codopant": "Ba", "share": 75}, "added_cations_1e14_per_cm2": {"Ba": 5.44, "Tb": 1.81}, "method": "Learned potentials made this structure. NEP89 quenched the two films, and PET-MAD relaxed them, and then, with every mass set to 25 u, melted the middle of the stack at 5000 K, held it at 3200 K for 4.5 ps, cooled it to 1400 K in 9 ps and then to 100 K, and relaxed it. r²SCAN in our DFT code at 500 eV (PAW, Γ point, dipole correction) then relaxed it for up to 12 steps, towards 0.12 eV/Å. Atoms tagged 0 stayed where the potentials put them, and those tagged 2 moved as one body. The undoped stacks' and crystalline oxides' values were calculated beforehand in our DFT code, with the same PAW files. A threshold shift is the vacuum step of a blank, which is the same stack with a layer of HfO₂, less this stack's. The learned potential is poor for open 4f shells, so it melted Y in place of Tb, and only the DFT relaxation tells the two apart. There Tb is trivalent, with its 4f electrons held in the core, so their levels are left out of the gap.", "check_against_measurements": {"summary": "This method missed its check against measured shifts twice. At first, against the stack with no layer, only three of La, Al, Y, Mg and Sc had the right sign, where four were asked. The blank was brought in after that, and Ti, Ta, Sr and three lanthanides were tried, the last with Y standing in for them in the melt. Differences between layers were then 0.32 V off (root mean square), where 0.25 was allowed and predicting no change gives 0.44. Against the blank, ten of the 11 shifts were too negative, and two of the three measured as positive weren't reproduced. The most negative shift was about twice the largest reported for it, and for the four new elements with negative measured shifts, differences were no better than predicting none. So the check supports a large change's direction, and not its size. Most measured doses are unknown, and two values are inferred from abstracts. The other elements, and the gap, thickness and energy, are unchecked.", "properties": {"threshold shift": {"bar": "missed, with differences between layers 0.32 V off, where 0.25 was allowed and predicting no change gives 0.44, and two of three measured positive shifts not reproduced", "least_change_taken_as_resolved": "0.75 V"}}}, "limits": "There is no silicon channel, gate metal or fixed charge, and the layer was put at the interface by hand. The potentials have no explicit long-range electrostatics. PET-MAD's energies favour large dipoles more than r²SCAN's do, so it probably exaggerates differences between layers. The slab's free faces can set its gap. The melt's height is fixed by an assumed volume for each oxide, which the added thickness mostly repeats.", "caution": "Some of these results are doubtful; see the notes after them.", "zero_of_the_shifts": "The blank only adds HfO₂ to HfO₂, which should shift nothing, yet its vacuum step lies 0.26 ± 0.05 V from that of the stack with no layer, for an unknown cause. So the zero of these shifts is unsure by about that much, and those from the blank were mostly more negative than the measured ones.", "cells": 127, "threshold_shift_V": {"mean": -1.059, "standard_error": 0.084}, "added_thickness_angstrom": {"mean": 3.014, "standard_error": 0.024}, "slab_gap_r2SCAN_plus_HSE06_opening_eV": {"mean": 4.718, "standard_error": 0.049}, "energy_per_cation_from_crystalline_oxide_eV": {"mean": -1.129, "standard_error": 0.03}, "single_cells_shifts_V": [-0.21, -0.35, -1.29, -1.51, -2.52, -0.27, -0.13, -1.69, -0.86, -0.36, -1.31, -0.85, -2.74, -1.68, -1.12, -0.3, -0.29, -1.36, -2.14, -1.59, -1.43, -1.11, -1.51, -0.57, -0.62, 0.64, -3.47, 0.46, -1.53, -1.02, -1.38, -0.99, -2.13, -1.25, -0.01, -1.35, -0.86, -2.32, -1.25, 0.03, 1.21, -1.07, -2.09, -1.96, -1.05, -1.34, -0.3, 0.29, 0.2, -1.33, 0.42, -0.87, -1.43, -0.98, -2.09, -3.2, -1.38, -1.02, -1.81, -2.89, -0.66, 0.74, 0.4, -0.91, -1.26, -1.54, 0.17, -1.32, -0.89, 0.94, -0.67, -0.33, 1.32, -0.64, -1.39, -2.2, -1.8, -1.65, -0.7, -3.74, 0.4, -1.36, -1.27, -1.32, -1.09, -1.3, -0.48, -1.8, -0.73, -0.55, -2.21, -0.93, 1.05, -0.24, 0.51, -0.59, -1.02, -1.48, -0.57, -0.84, -1.21, -1.72, -0.56, -0.33, -1.36, -2.37, -0.76, -2.91, -2.99, -2.39, -1.55, -2.53, -1.89, 0.21, -0.25, -0.86, -0.8, -0.56, -0.96, -0.83, -1.76, -0.3, -1.26, -0.94, -1.39, -1.17, -2.21], "report": "Means over 127 cells, each ± its standard error. Learned potentials melted, quenched and relaxed them, and r²SCAN relaxed their middles further.\nLeft out: 1 because an atom of the melt reached an outer face.\nThreshold shift from the blank: −1.06 ± 0.08 V. Single cells scatter by 0.95 V, with quartiles of −1.54, −1.07 and −0.55 V.\nThat is a dipole of −0.39 ± 0.03 D for each added cation, counted positive where the hafnia's side is positive.\nFrom the stack with no layer, the shift would be −0.80 ± 0.09 V. The check against measurements didn't settle which zero is better.\nFormal ionic charges on the same atoms, with no electronic screening, would give −0.98 ± 0.38 V from the blank.\nIn 4 of the cells, HSE06 at fixed atoms moves the shift by +0.01 ± 0.01 V. That isn't included.\nNo measured shift was compared for Ba.\nNo measured shift was compared for Tb.\nBa: effective coordination number 5.4, with Ba–O bonds of 2.70 Å. Of its oxygens, 56% also bind Si and 52% Hf. Its depths have a standard deviation of 2.2 Å.\nTb: effective coordination number 5.3, with Tb–O bonds of 2.27 Å. Of its oxygens, 40% also bind Si and 62% Hf. Its depths have a standard deviation of 2.0 Å.\nAgainst the stack with no layer, Si–O–Si bridges change by −1.6 ± 0.2 a cell, and oxygens on just one Si by +3.3 ± 0.4. Against the blank, whose HfO₂ itself opens about two bridges, they change by +0.5 ± 0.2 and −0.8 ± 0.4.\nThickness added to the stack with no layer: +3.01 ± 0.02 Å. The melt was held 3.05 Å taller, by an assumed 42.0 Å³ for each added cation with its oxygen, so this thickness mostly repeats an input.\nGap of the whole slab: 4.72 ± 0.05 eV, against 5.09 in the blank. It is r²SCAN's mean of 3.72 eV, plus the 1.00 eV that HSE06 adds in 4 of the cells.\nIn r²SCAN the highest filled state lies 94% on O, with 24% in the two unmelted outer layers. In r²SCAN the lowest empty state lies 54% on O, 23% on Hf, 11% on Si, 9% on Ba, with 49% in the two unmelted outer layers. A state's shares are as our DFT code divides it among the atoms, and another division would give other shares.\nEnergy to take in a cation from BaO (space group 225, relaxed in r²SCAN in VASP) and Tb₂O₃ (space group 206, relaxed in r²SCAN in VASP): −1.13 ± 0.03 eV. It includes what the fast quench leaves in the glass.\nThe learned potential is poor for open 4f shells, so it melted Y in place of Tb, and only the DFT relaxation tells the two apart. There Tb is trivalent, with its 4f electrons held in the core, so their levels are left out of the gap.\nr²SCAN's root mean square force on the melted atoms was 0.28 eV/Å before it relaxed them. The largest force left in a cell has a median of 0.10 eV/Å, and is at most 1.88.", "notes_on_the_results": {"known_limit": "Where our DFT code holds a lanthanide's 4f shell in the core, it uses pslibrary's PAW files with an added f projector. That projector was set by agreement with VASP, so a repeat in VASP isn't wholly independent. "}, "run_times": ["melt and quench of 2 cells with the learned potential PET-MAD, 64 runs (161 atoms): 2,252 to 5,806 s each on 4 vCPUs (AMD EPYC, Intel Xeon).", "r²SCAN relaxation in our DFT code, 127 runs (161 atoms): 147 to 1,047 s each on 16 vCPUs (AMD EPYC, Intel Xeon).", "HSE06 single point in our DFT code, 4 runs (161 atoms): 501 to 868 s each on 16 vCPUs (AMD EPYC, Intel Xeon)."]}